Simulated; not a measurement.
{"formula": "ZrRu", "space_group": "Pm-3m", "property": "surface energy and work function", "of": {"face": "(1 0 0)", "termination": "half a plane of Ru, with Zr at 1.63 Å beneath it as cut"}, "method": {"name": "r²SCAN on a slab", "program": "dft", "known_error": "In our r²SCAN tests, work functions were 0.2 eV too low on average and up to 0.7 (37 faces of 16 crystals), and five elements' mean surface energies within 21% of measurement; compounds' are untested."}, "notes": ["The surface stress is rough: in our test on one face of a metal, it went from 0.8 to 1.9 N/m with the mesh and the thickness.", "The cut leaves half of one plane on each side, and a face that ends in a whole plane can have very different values.", "The cut breaks 37.7 Zr–Ru (2.82 Å), 28.2 Ru–Ru (3.26 Å) and 9.4 Zr–Zr (3.26 Å) bonds per nm², for the two new faces together.", "The slab is bare and stoichiometric. A learned potential (PET-OMat) chose its cut and starting positions, from which r²SCAN relaxed it. A reconstruction may have been missed, and no other thickness was tried."], "values": {"surface_energy_J_per_m2": 2.42, "work_function_eV": 3.34, "tensile_surface_stress_averaged_over_directions_N_per_m": 1.8, "outer_atoms_move_out_from_slab_middle_A": {"Ru": -0.35}}, "structure": {"cell": {"a": 3.259}, "sites": [["Zr", "1a", 0, 0, 0], ["Ru", "1b", 0.5, 0.5, 0.5]], "relaxed_in": "r²SCAN", "starting_structure": "a measured one from the Crystallography Open Database", "slab": {"atoms": 20, "thickness_A": 16.3, "surface_cell": {"a": 4.61, "b": 4.61, "gamma": 90.0}}}, "ground_state": {"method": "r²SCAN", "program": "dft", "energy_above_hull_meV_per_atom": 0, "magnetic_order": "none"}, "run_times": {"this_property": ["The learned potential PET-OMat, first guess at the structure, which DFT may not use (2 atoms): 10 s on 4 vCPUs (AMD EPYC).", "The learned potential PET-OMat, screening and relaxations of candidate slabs, 3 runs (at most 112 atoms): from 16 s (1 face) to 37 s (7 faces) on 16 vCPUs, summing to 72 s.", "r²SCAN relaxation in a fixed cell (14 atoms, 96 k-points, cell with vacuum, 5 steps): 52 s on 4 vCPUs (Intel Xeon 6975P-C).", "r²SCAN relaxation in a fixed cell, 3 runs (cell with vacuum): from 16 s (16 atoms, 64 k-points, 4 steps) to 38 s (32 atoms, 40 k-points, 6 steps) on 16 vCPUs (AMD EPYC), summing to 72 s.", "r²SCAN single point, 6 runs: from 14 s (4 atoms, 2,880 k-points) to 73 s (14 atoms, 204 k-points, cell with vacuum) on 4 vCPUs, summing to 3.8 min.", "r²SCAN single point, 2 runs (cell with vacuum): 21 s (20 atoms, 144 k-points) and 38 s (32 atoms, 84 k-points) on 16 vCPUs (AMD EPYC).", "Together these used 73 vCPU-minutes.", "These runs were for 4 cuts of its faces together."]}}